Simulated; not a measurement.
{"formula": "LaCeRu2Sn2", "space_group": "Cm", "property": "Bader charges", "method": {"name": "r²SCAN, with Bader's analysis of the density", "program": "our DFT code", "known_error": "In our tests on over 100 crystals, our DFT code's and VASP's mean charges of an element differed by 0.01 e in the median, and by about 0.3 e at most, in perchlorates, where our DFT code's match a calculation with all the electrons."}, "notes": ["Sites are numbered by element in the order of the structure's list, and are given only where an element's atoms differ by 0.05 e or more.", "A Bader charge is not an oxidation state: in a salt it's usually smaller, and in an alloy it also counts how the atoms share the space.", "Our own script averages the atoms' charges, and gives any maximum of the density on a bond between two like atoms of a non-metal or metalloid to those atoms.", "Electrons between the atoms, as in an electride, count as an atom's unless the density has a maximum there.", "The values leave out spin–orbit coupling.", "The remaining notes are on the crystal's structure and ground state.", "r²SCAN leaves the 4f electron of trivalent Ce at the Fermi level, which can make an insulator a metal. A partly filled 4f shell has several states in r²SCAN, and a calculation can end in one that is up to 0.1 eV per atom above the lowest."], "structure": {"cell": {"a": 11.912, "b": 4.802, "c": 5.104, "beta": 104.23}, "sites": [["La", "2a", 0, 0, 0], ["Ce", "2a", 0.2687, 0, 0.6677], ["Ru", "2a", 0.3123, 0, 0.1185], ["Ru", "2a", 0.9328, 0, 0.4555], ["Sn", "2a", 0.5369, 0, 0.5142], ["Sn", "2a", 0.7121, 0, 0.1551]], "relaxed_in": "r²SCAN", "starting_structure": "a calculated one from the Materials Project"}, "values": {"mean_charges_e": {"La": 1.31, "Ce": 1.2, "Ru": -0.95, "Sn": -0.3}, "charges_of_unlike_sites_e": {"Ru1": -0.87, "Ru2": -1.04}, "mean_basin_volumes_Å3": {"La": 22.1, "Ce": 22.2, "Ru": 22.1, "Sn": 26.4}}, "ground_state": {"method": "r²SCAN", "program": "our DFT code", "energy_above_hull_meV_per_atom": 0, "magnetic_order": "none"}, "run_times": {"this_property": ["Our DFT code, r²SCAN single point with Bader charges (6 atoms, 720 k-points): 3.2 min on 4 vCPUs (Intel Xeon)."]}}